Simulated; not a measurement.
{"formula": "C26H22CuN4O10", "space_group": "P-1", "property": "Bader charges", "method": {"name": "r²SCAN+rVV10, with Bader's analysis of the density", "program": "our DFT code", "known_error": "In our tests on over 100 crystals, our DFT code's and VASP's mean charges of an element differed by 0.01 e in the median, and by about 0.3 e at most, in perchlorates, where our DFT code's match a calculation with all the electrons."}, "notes": ["Sites are numbered by element in the order of the structure's list, and are given only where an element's atoms differ by 0.05 e or more.", "A Bader charge is not an oxidation state: in a salt it's usually smaller, and in an alloy it also counts how the atoms share the space.", "Our own script averages the atoms' charges, and gives any maximum of the density on a bond between two like atoms of a non-metal or metalloid to those atoms.", "The remaining notes are on the crystal's structure and ground state.", "Without a U, the gap in r²SCAN+rVV10 of a compound with moments on an open d shell can be several times too narrow.", "r²SCAN+rVV10 can choose the wrong magnetic order, or give one to a crystal that really has none."], "caution": "The crystal's structure or ground state is in some doubt; see the notes after the results.", "values": {"mean_charges_e": {"N": -0.48, "H": 0.14, "Cu": 1.22, "C": 0.27, "O": -0.94}, "charges_of_unlike_sites_e": {"N1": -1.32, "N2": 0.37, "H1": 0.13, "H2": 0.64, "H3": 0.1, "H4": 0.07, "H5": 0.03, "H6": 0.09, "H7": 0.04, "H8": 0.13, "H9": 0.1, "H10": 0.13, "H11": 0.1, "C1": 0.49, "C2": 1.73, "C3": 0.0, "C4": 0.01, "C5": 0.0, "C6": 0.55, "C7": 0.51, "C8": 0.22, "C9": -0.02, "C10": -0.01, "C11": 0.01, "C12": -0.03, "C13": -0.01, "O1": -1.25, "O2": -1.21, "O3": -1.23, "O4": -0.49, "O5": -0.49}, "mean_basin_volumes_Å3": {"N": 9.7, "H": 5.6, "Cu": 9.5, "C": 10.0, "O": 16.2}}, "structure": {"cell": {"a": 6.582, "b": 7.53, "c": 12.65, "alpha": 83.82, "beta": 79.23, "gamma": 81.84}, "sites": [["N", "2i", 0.1886, 0.8193, 0.0782], ["N", "2i", 0.3911, 0.3126, 0.5594], ["H", "2i", 0.0457, 0.2443, 0.7959], ["H", "2i", 0.0804, 0.252, 0.1048], ["H", "2i", 0.0794, 0.1677, 0.5089], ["H", "2i", 0.0937, 0.0081, 0.3435], ["H", "2i", 0.1452, 0.3975, 0.9108], ["H", "2i", 0.186, 0.5338, 0.3008], ["H", "2i", 0.2252, 0.4885, 0.0163], ["H", "2i", 0.2929, 0.7184, 0.6057], ["H", "2i", 0.4172, -0.0175, 0.2075], ["H", "2i", 0.4431, 0.8683, 0.9614], ["H", "2i", 0.4326, 0.5186, 0.7784], ["Cu", "1a", 0, 0, 0], ["C", "2i", 0.1182, 0.7267, 0.1716], ["C", "2i", 0.2293, 0.8651, 0.7958], ["C", "2i", 0.219, 0.1531, 0.4482], ["C", "2i", 0.2284, 0.0651, 0.3563], ["C", "2i", 0.2492, 0.6028, 0.2248], ["C", "2i", 0.2454, 0.3676, 0.9723], ["C", "2i", 0.3914, 0.7893, 0.0354], ["C", "2i", 0.3954, 0.2246, 0.4614], ["C", "2i", 0.418, 0.8696, 0.708], ["C", "2i", 0.4097, 0.0513, 0.2792], ["C", "2i", 0.4245, 0.7826, 0.6155], ["C", "2i", 0.4592, 0.5728, 0.1805], ["C", "2i", 0.4681, 0.3345, 0.9173], ["O", "2i", 0.116, 0.7452, 0.7966], ["O", "2i", 0.1936, 0.2174, 0.0438], ["O", "2i", 0.2053, 0.9836, 0.8631], ["O", "2i", 0.2233, 0.3419, 0.62], ["O", "2i", 0.4444, 0.6474, 0.4237]], "relaxed_in": "r²SCAN+rVV10", "starting_structure": "a measured one from the Crystallography Open Database"}, "ground_state": {"method": "r²SCAN+rVV10", "program": "our DFT code", "energy_above_hull_meV_per_atom": 327, "magnetic_order": "ferromagnetic", "kind_of_order_is_decided_in_this_method": false}, "notes_on_the_results": {"notes": ["The basins leave out 2% of the cell, where the density is under 0.001 electrons per bohr³.", "The remaining notes are on the crystal's structure and ground state.", "The magnetic order is undecided, since the lowest states are too close to rank with confidence."]}, "run_times": {"this_property": ["Our DFT code, r²SCAN+rVV10 single point with Bader charges (63 atoms, 72 k-points, spin-polarised): 2.1 min on 16 vCPUs (AMD EPYC)."]}}